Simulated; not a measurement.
{"formula": "MgZn4Te5", "space_group": "P3m1", "property": "infrared spectrum", "method": {"name": "r²SCAN+rVV10, from the harmonic vibrations at Γ and the Born charges, with the response to a field in r²SCAN", "program": "dft", "known_error": "In our tests of r²SCAN on 200 measured infrared and Raman lines of 41 crystals, half of the frequencies were within 1.6% and nine in ten within 7%, soft ones worst, but no intensity was compared with a measurement."}, "notes": ["By symmetry, the optical modes are 19A1 + 19E, seen in both Raman and infrared spectra.", "Only a few kinds of bond are examined in naming a mode's motion, so it may also stretch others.", "The lines are at their harmonic, transverse frequencies. Stability away from Γ wasn't calculated. Intensities are areas, averaged over directions and for a mole of the formula as it's written. A relative one has the largest as 100. Brackets give the direction of the field that is absorbed. Only the main shares of the kinetic energy are given.", "The values leave out spin–orbit coupling.", "The remaining notes are on the crystal's structure and ground state.", "The gap in r²SCAN+rVV10 is typically 20 to 30% too narrow, by our tests.", "With spin–orbit coupling a gap in r²SCAN+rVV10 is usually too narrow, so it needn't be nearer the real one than the gap without."], "caution": "Some of these results are doubtful; see the notes after them.", "structure": {"cell": {"a": 4.33, "c": 35.871}, "sites": [["Mg", "1a", 0, 0, 0], ["Mg", "1a", 0, 0, 0.206], ["Zn", "1a", 0, 0, 0.4065], ["Zn", "1a", 0, 0, 0.6025], ["Zn", "1a", 0, 0, 0.7985], ["Zn", "1b", "1/3", "2/3", 0.1025], ["Zn", "1b", "1/3", "2/3", 0.3086], ["Zn", "1b", "1/3", "2/3", 0.5045], ["Zn", "1b", "1/3", "2/3", 0.7005], ["Zn", "1b", "1/3", "2/3", 0.8964], ["Te", "1a", 0, 0, 0.0778], ["Te", "1a", 0, 0, 0.2838], ["Te", "1a", 0, 0, 0.4801], ["Te", "1a", 0, 0, 0.6761], ["Te", "1a", 0, 0, 0.8721], ["Te", "1b", "1/3", "2/3", 0.1759], ["Te", "1b", "1/3", "2/3", 0.3821], ["Te", "1b", "1/3", "2/3", 0.5781], ["Te", "1b", "1/3", "2/3", 0.7741], ["Te", "1b", "1/3", "2/3", 0.9699]], "relaxed_in": "r²SCAN+rVV10", "starting_structure": "a calculated one from the Alexandria database"}, "values": {"infrared_active_lines": 38, "strongest_line_cm-1": 176, "its_intensity_km_per_mol": 519, "total_intensity_km_per_mol": 1621, "highest_polar_longitudinal_frequency_cm-1": 304, "lines": [{"frequency_cm-1": 16, "symmetry": "E (⊥ c)", "relative_intensity": 0, "raman_active": true, "kinetic_energy": "Te 68%, Zn 30%"}, {"frequency_cm-1": 16, "symmetry": "E (⊥ c)", "relative_intensity": 0, "raman_active": true, "kinetic_energy": "Te 70%, Zn 25%"}, {"frequency_cm-1": 27, "symmetry": "E (⊥ c)", "relative_intensity": 0, "raman_active": true, "kinetic_energy": "Te 67%, Zn 31%"}, {"frequency_cm-1": 30, "symmetry": "E (⊥ c)", "relative_intensity": 0, "raman_active": true, "kinetic_energy": "Te 71%, Zn 24%"}, {"frequency_cm-1": 36, "symmetry": "E (⊥ c)", "relative_intensity": 0, "raman_active": true, "kinetic_energy": "Te 70%, Zn 25%"}, {"frequency_cm-1": 37, "symmetry": "E (⊥ c)", "relative_intensity": 0, "raman_active": true, "kinetic_energy": "Te 74%, Zn 18%"}, {"frequency_cm-1": 39, "symmetry": "E (⊥ c)", "relative_intensity": 0, "raman_active": true, "kinetic_energy": "Te 68%, Zn 29%"}, {"frequency_cm-1": 39, "symmetry": "A1 (∥ c)", "relative_intensity": 0, "raman_active": true, "kinetic_energy": "Te 68%, Zn 30%"}, {"frequency_cm-1": 40, "symmetry": "A1 (∥ c)", "relative_intensity": 0, "raman_active": true, "kinetic_energy": "Te 71%, Zn 26%"}, {"frequency_cm-1": 40, "symmetry": "E (⊥ c)", "relative_intensity": 0, "raman_active": true, "kinetic_energy": "Te 63%, Zn 37%"}, {"frequency_cm-1": 41, "symmetry": "E (⊥ c)", "relative_intensity": 0, "raman_active": true, "kinetic_energy": "Te 62%, Zn 38%"}, {"frequency_cm-1": 73, "symmetry": "A1 (∥ c)", "relative_intensity": 0, "raman_active": true, "kinetic_energy": "Te 68%, Zn 32%"}, {"frequency_cm-1": 78, "symmetry": "A1 (∥ c)", "relative_intensity": 0, "raman_active": true, "kinetic_energy": "Te 72%, Zn 24%"}, {"frequency_cm-1": 104, "symmetry": "A1 (∥ c)", "relative_intensity": 0, "raman_active": true, "kinetic_energy": "Te 71%, Zn 28%"}, {"frequency_cm-1": 110, "symmetry": "A1 (∥ c)", "relative_intensity": 0, "raman_active": true, "kinetic_energy": "Te 79%, Zn 18%"}, {"frequency_cm-1": 127, "symmetry": "A1 (∥ c)", "relative_intensity": 0, "raman_active": true, "kinetic_energy": "Te 81%, Zn 18%"}, {"frequency_cm-1": 129, "symmetry": "A1 (∥ c)", "relative_intensity": 0, "raman_active": true, "kinetic_energy": "Te 79%, Zn 20%"}, {"frequency_cm-1": 137, "symmetry": "A1 (∥ c)", "relative_intensity": 0, "raman_active": true, "kinetic_energy": "Te 84%, Zn 15%"}, {"frequency_cm-1": 168, "symmetry": "E (⊥ c)", "relative_intensity": 4, "raman_active": true, "kinetic_energy": "Zn 64%, Te 36%", "motion": "stretches Zn–Te"}, {"frequency_cm-1": 169, "symmetry": "E (⊥ c)", "relative_intensity": 21, "raman_active": true, "kinetic_energy": "Zn 65%, Te 35%", "motion": "stretches Zn–Te"}, {"frequency_cm-1": 171, "symmetry": "E (⊥ c)", "relative_intensity": 0, "raman_active": true, "kinetic_energy": "Zn 62%, Te 38%", "motion": "stretches Zn–Te"}, {"frequency_cm-1": 171, "symmetry": "E (⊥ c)", "relative_intensity": 1, "raman_active": true, "kinetic_energy": "Zn 63%, Te 37%", "motion": "stretches Zn–Te"}, {"frequency_cm-1": 172, "symmetry": "E (⊥ c)", "relative_intensity": 0, "raman_active": true, "kinetic_energy": "Zn 64%, Te 36%", "motion": "stretches Zn–Te"}, {"frequency_cm-1": 174, "symmetry": "E (⊥ c)", "relative_intensity": 7, "raman_active": true, "kinetic_energy": "Zn 65%, Te 35%", "motion": "stretches Zn–Te"}, {"frequency_cm-1": 175, "symmetry": "E (⊥ c)", "relative_intensity": 0, "raman_active": true, "kinetic_energy": "Zn 66%, Te 34%", "motion": "stretches Zn–Te"}, {"frequency_cm-1": 176, "symmetry": "E (⊥ c)", "relative_intensity": 100, "raman_active": true, "kinetic_energy": "Zn 66%, Te 34%", "motion": "stretches Zn–Te"}, {"frequency_cm-1": 179, "symmetry": "A1 (∥ c)", "relative_intensity": 56, "raman_active": true, "kinetic_energy": "Zn 71%, Te 29%", "motion": "stretches Zn–Te"}, {"frequency_cm-1": 182, "symmetry": "A1 (∥ c)", "relative_intensity": 10, "raman_active": true, "kinetic_energy": "Zn 74%, Te 26%", "motion": "stretches Zn–Te"}, {"frequency_cm-1": 185, "symmetry": "A1 (∥ c)", "relative_intensity": 0, "raman_active": true, "kinetic_energy": "Zn 73%, Te 26%", "motion": "stretches Zn–Te"}, {"frequency_cm-1": 191, "symmetry": "A1 (∥ c)", "relative_intensity": 3, "raman_active": true, "kinetic_energy": "Zn 70%, Te 30%", "motion": "stretches Zn–Te"}, {"frequency_cm-1": 195, "symmetry": "A1 (∥ c)", "relative_intensity": 0, "raman_active": true, "kinetic_energy": "Zn 69%, Te 31%", "motion": "stretches Zn–Te"}, {"frequency_cm-1": 196, "symmetry": "A1 (∥ c)", "relative_intensity": 5, "raman_active": true, "kinetic_energy": "Zn 70%, Te 29%", "motion": "stretches Zn–Te"}, {"frequency_cm-1": 200, "symmetry": "A1 (∥ c)", "relative_intensity": 0, "raman_active": true, "kinetic_energy": "Zn 67%, Te 33%", "motion": "stretches Zn–Te"}, {"frequency_cm-1": 203, "symmetry": "A1 (∥ c)", "relative_intensity": 0, "raman_active": true, "kinetic_energy": "Zn 67%, Te 33%", "motion": "stretches Zn–Te"}, {"frequency_cm-1": 264, "symmetry": "E (⊥ c)", "relative_intensity": 12, "raman_active": true, "kinetic_energy": "Mg 84%, Te 16%", "motion": "stretches Mg–Te"}, {"frequency_cm-1": 264, "symmetry": "E (⊥ c)", "relative_intensity": 45, "raman_active": true, "kinetic_energy": "Mg 84%, Te 16%", "motion": "stretches Mg–Te"}, {"frequency_cm-1": 292, "symmetry": "A1 (∥ c)", "relative_intensity": 46, "raman_active": true, "kinetic_energy": "Mg 90%", "motion": "stretches Mg–Te"}, {"frequency_cm-1": 303, "symmetry": "A1 (∥ c)", "relative_intensity": 0, "raman_active": true, "kinetic_energy": "Mg 90%", "motion": "stretches Mg–Te"}]}, "ground_state": {"method": "r²SCAN+rVV10", "program": "dft", "energy_above_hull_meV_per_atom": 17, "magnetic_order": "none"}, "notes_on_the_results": {"notes": ["The Born charges, as means over directions and each element's atoms, are 1.97 for Mg, 1.96 for Zn and −1.97 for Te. A line's dipole needn't follow from the mean Born charges, since their principal values run from 1.72 to 2.47 for Mg and from −2.50 to −1.70 for Te.", "The lowest vibration at Γ, at 16 cm⁻¹, is too near zero to tell whether the crystal would distort.", "The remaining notes are on the crystal's structure and ground state.", "The ground state's band edges weren't searched for again with spin–orbit coupling, so its gap with that may be too wide."]}, "run_times": {"this_property": ["r²SCAN+rVV10 finite-difference Γ-point phonons with their ground state (20 atoms, 49 k-points): 7.3 min on 16 vCPUs (AMD EPYC).", "r²SCAN DFPT permittivity and Born charges with their ground state (20 atoms, 49 k-points, 242-point k-mesh for the density and further k-points of its own for the field's response): 4.6 min on 16 vCPUs (AMD EPYC).", "Together these used 3.2 vCPU-hours."]}}